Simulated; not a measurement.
{"formula": "Tl4AcNp3O12", "space_group": "C2/m", "property": "electric field gradients and quadrupole couplings", "method": {"name": "r²SCAN+U (U = 1 eV on Np)", "program": "dft", "known_error": "In our tests on 74 crystals, none a known magnet or with a U, 83 quadrupole couplings lay typically 10% from the measured ones, but small ones can be far off, and in four salts with nearly degenerate d orbitals Fe's Mössbauer splittings were mostly 1.6 to 3 times too large."}, "notes": ["The gradients are for atoms at rest. Vzz is the tensor's principal value of largest size. A coupling is the size of eQVzz/h, for the isotope's tabulated quadrupole moment Q (Stone, IAEA, INDC(NDS)-0833, 2021). A site's number counts its element's sites in the structure's order.", "Spin–orbit coupling is left out, which can move the gradients at and beside Tl and Np. In our tests it moved some heavy elements' by next to nothing, and Bi's in Bi₂Se₃ by over half.", "The gradients are those of the magnetic state, whose order, uneven filling of the orbitals or slight distortion can give a site a gradient or an asymmetry that the structure's symmetry forbids. Where it makes a site's atoms differ, the largest is given. An NQR line leaves out the hyperfine field of that order, which would split it.", "The remaining notes are on the crystal's structure and ground state.", "The ground state's moments on neptunium are the spins alone, without the orbital moments that spin–orbit coupling brings. The real moments on neptunium, and their order, may be quite different, or they may vanish.", "With spin–orbit coupling a gap in r²SCAN+U is usually too narrow, so it needn't be nearer the real one than the gap without.", "r²SCAN+U can choose the wrong magnetic order, or give one to a crystal that really has none.", "With a U, an order of the f orbitals can distort a crystal far more than it really does."], "caution": "Some of these results are doubtful; see the notes after them.", "structure": {"cell": {"a": 8.773, "b": 12.455, "c": 7.609, "beta": 125.07}, "sites": [["Tl", "2a", 0, 0, 0], ["Tl", "2b", 0, 0.5, 0], ["Tl", "4f", 0.25, 0.25, 0.5], ["Ac", "2c", 0, 0, 0.5], ["Np", "2d", 0, 0.5, 0.5], ["Np", "4e", 0.25, 0.25, 0], ["O", "4g", 0, 0.2478, 0], ["O", "4i", 0.2755, 0, 0.4925], ["O", "8j", 0.129, 0.3692, 0.7618], ["O", "8j", 0.1407, 0.1382, 0.7762]], "relaxed_in": "r²SCAN+U (U = 1 eV on Np)", "starting_structure": "a calculated one from the Alexandria database"}, "values": {"sites": {"Tl1": {"Vzz_1e21_V_per_m2": 6.25, "asymmetry": 0.39}, "Tl2": {"Vzz_1e21_V_per_m2": 6.8, "asymmetry": 0.15}, "Tl3": {"Vzz_1e21_V_per_m2": 6.45, "asymmetry": 0.28}, "Ac": {"Vzz_1e21_V_per_m2": 3.45, "asymmetry": 0.0}, "Np1": {"Vzz_1e21_V_per_m2": null}, "Np2": {"Vzz_1e21_V_per_m2": null}, "O1": {"Vzz_1e21_V_per_m2": 3.53, "asymmetry": 0.0, "Vzz_axis": "along a (towards a neighbouring Np)", "isotope": "17O", "quadrupole_coupling_size_MHz": 2.19, "highest_NQR_line_MHz": 0.656}, "O2": {"Vzz_1e21_V_per_m2": 1.49, "asymmetry": 0.01, "Vzz_axis": "along a (towards a neighbouring Np)", "isotope": "17O", "quadrupole_coupling_size_MHz": 0.925, "highest_NQR_line_MHz": 0.277}, "O3": {"Vzz_1e21_V_per_m2": 2.82, "asymmetry": 0.2, "Vzz_axis": "towards a neighbouring Np", "isotope": "17O", "quadrupole_coupling_size_MHz": 1.75, "highest_NQR_line_MHz": 0.52}, "O4": {"Vzz_1e21_V_per_m2": 2.23, "asymmetry": 0.39, "Vzz_axis": "towards a neighbouring Np", "isotope": "17O", "quadrupole_coupling_size_MHz": 1.38, "highest_NQR_line_MHz": 0.403}}}, "ground_state": {"method": "r²SCAN+U", "program": "dft", "energy_above_hull_meV_per_atom": 36, "magnetic_order": "antiferromagnetic"}, "notes_on_the_results": {"notes": ["In 10²¹ V/m², Vzz comes out as +9.1 (asymmetry 0.11) at Np1 and −12.8 (asymmetry 0.87) at Np2. That isn't given as a value, since the f shell may be partly filled, and this calculation can't be relied on for which of its orbitals are filled.", "By Löwdin's projections, O1's p orbital along the axis of Vzz holds 1.49 electrons, and the two across it 1.64 each on average; O3's p orbital along the axis of Vzz holds 1.51 electrons, and the two across it 1.63 each on average; O4's p orbital along the axis of Vzz holds 1.49 electrons, and the two across it 1.61 each on average. These counts move charge from anions to cations, so they compare only between sites with like neighbours, and to about 0.03 electron. In our tests an imbalance of under 0.2 electron followed the gradient poorly.", "We haven't compared a gradient at Tl1, Tl2, Tl3 and Ac with measurement, so the known error doesn't cover it.", "Where the asymmetry is near 1, Vzz's sign and axis say little.", "The remaining notes are on the crystal's structure and ground state.", "The crystal's structure is within 0.1 Å of space group I4/mmm.", "The crystal's relaxation began in space group Im-3m with 20 atoms in the primitive cell, and didn't keep that symmetry.", "The electrons with a U may settle in several states, and this is the lowest that a search found in this cell.", "The ground state's band edges weren't searched for again with spin–orbit coupling, so its gap with that may be too wide."]}, "run_times": {"this_property": ["r²SCAN+U single point with electric field gradients (40 atoms, 54 k-points, spin-polarised): 1.9 min on 16 vCPUs (Intel Xeon).", "r²SCAN+U single point (40 atoms, 54 k-points, spin-polarised): 4.1 min on 16 vCPUs (Intel Xeon).", "Together these used 96 vCPU-minutes."]}}